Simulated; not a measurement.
{"formula": "LaIrSb", "space_group": "I4_1md", "property": "Mössbauer parameters", "of": {"nucleus": "193Ir"}, "method": {"name": "r²SCAN+rVV10", "program": "dft", "known_error": "These runs use's own PAW data, which differ from the ground state's."}, "notes": ["Spin–orbit coupling is left out, which can move the gradients at and beside Ir and Sb. In our tests it moved some heavy elements' by next to nothing, and Bi's in Bi₂Se₃ by over half."], "caution": "The crystal's structure or ground state is in some doubt; see the notes after the results.", "structure": {"cell": {"a": 4.266, "c": 16.421}, "sites": [["La", "4a", 0, 0, 0], ["Ir", "4a", 0, 0, 0.4331], ["Sb", "4a", 0, 0, 0.591]], "relaxed_in": "r²SCAN+rVV10", "starting_structure": "a calculated one from the Alexandria database"}, "values": {"sites": {"Ir": {"isomer_shift_mm_per_s": 0.19, "quadrupole_splitting_mm_per_s": 5.6, "Vzz_1e21_V_per_m2": 35.6, "asymmetry": 0.35, "Vzz_axis": "at right angles to c"}}}, "ground_state": {"method": "r²SCAN+rVV10", "program": "dft", "energy_above_hull_meV_per_atom": 69, "magnetic_order": "none"}, "notes_on_the_results": {"notes": ["The parameters are for atoms at rest. Velocities are for the γ ray of 73 keV. The splitting has the sign of eQVzz, for the ground level's tabulated quadrupole moment Q of +751 mb (Stone, IAEA, INDC(NDS)-0833, 2021).", "By Löwdin's projections in the DFT code, Ir's d orbitals hold 8.25 electrons, and dxy + dx²−y² − (dxz + dyz)/2 − dz² is −0.17, with z along the axis of Vzz. These counts move charge from anions to cations, so they compare only between sites with like neighbours, and to about 0.03 electron. A positive imbalance makes Vzz more positive, but uneven p orbitals, which aren't counted, often outweigh it.", "The isomer shift is against Ir metal, from the density at the nucleus by a straight line that is fitted to the measured shifts of 7 sites. So few sites make the known error itself unsure, and five of them are complex ions, which we calculated in salts of our own choice.", "The remaining notes are on the crystal's structure and ground state.", "Another structure of this formula, one from the Materials Project in space group Pnma, lies 35 meV per atom below the crystal."]}, "run_times": {"this_property": ["r²SCAN+rVV10 single point with electric field gradients (6 atoms, 2,700 k-points): 2.5 min on 4 vCPUs (Intel Xeon).", "r²SCAN+rVV10 single point with electric field gradients on a coarser k-mesh as a check (6 atoms, 1,600 k-points): 88 s on 4 vCPUs (Intel Xeon).", "r²SCAN+rVV10 single point (6 atoms, 576 k-points): 51 s on 4 vCPUs (Intel Xeon).", "Together these used 19 vCPU-minutes."]}}